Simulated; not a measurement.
{"formula": "ZnGa6Sn", "space_group": "P-1", "property": "optical response and colour of a metal", "method": {"name": "r²SCAN", "program": "dft", "known_error": "In our tests on 21 metals, its reflectance near 633 nm missed the measured one by 4 percentage points in the median, but by 19 to 28 in copper, TiN and AuAl₂, and in an earlier test by 38 in VN."}, "notes": ["The spectrum is that of independent particles, without local fields or spin–orbit coupling. The free electrons' damping isn't calculated, but taken as 0.1 eV. The transitions between bands are smeared by 0.1 eV, and their lifetimes, which would smooth peaks and dips, are left out.", "A reflectance is a flat surface's at normal incidence, and the colour is that of its mirror reflection in daylight. They and ε are means over polarisations. The film is free-standing and has that mean ε, and the sunlight is AM1.5G. The sphere is far smaller than the wavelength, and a value for a range is a mean over photon energy. The dip is the lowest clear local minimum from 390 to 750 nm, and its place is only rough.", "The lowest plasmon is taken as the first energy at which ε₁ rises through zero with an ε₂ under 2, or under 5 if that zero is sharp. The strongest peak of energy loss can lie far higher. Over 8 eV ε₁ often grazes zero, so the plasmon can be many eV wide, and another zero could have counted. Its energy hasn't been tested against measurement.", "The remaining notes are on the crystal's structure and ground state.", "r²SCAN puts grey tin, the reference for Sn, about 0.1 eV per atom too far below white tin, the metal (against the real difference in Mehl et al., arXiv:2010.07168). So a metal's formation energy can be about 0.1 eV too high for each Sn atom, as our fit to measured intermetallics also finds, with a wide scatter. That changes its energy above the hull only where elemental Sn is a competing phase."], "structure": {"cell": {"a": 4.289, "b": 5.571, "c": 7.32, "alpha": 62.26, "beta": 85.97, "gamma": 84.3}, "sites": [["Zn", "1a", 0, 0, 0], ["Ga", "2i", 0.2509, 0.6423, 0.8785], ["Ga", "2i", 0.2528, 0.0961, 0.3676], ["Ga", "2i", 0.4998, 0.2403, 0.7944], ["Sn", "1g", 0, 0.5, 0.5]], "relaxed_in": "r²SCAN", "starting_structure": "a calculated one from the Alexandria database"}, "values": {"unscreened_plasma_energy_of_free_electrons_eV": 9.7, "least_unscreened_plasma_energy_over_polarisations_eV": 8.52, "polarisation_of_plasmon_and_onset": "in the direction in which the crystal conducts best", "lowest_plasmon_eV": 13.53, "interband_onset_eV": null, "reflectance_percent": {"450 nm": 85, "550 nm": 80, "633 nm": 77, "650 nm": 77}, "permittivity_at_633_nm": {"ε1": -26, "ε2": 34}, "dip_in_reflectance": {"wavelength_nm": 630, "reflectance_percent": 77}, "interband_ε2": {"0.5 eV": 122, "0.75 eV": 39, "1 eV": 26, "1.25 eV": 28, "1.5 eV": 31, "2 eV": 33, "3 eV": 11, "5 eV": 1.8}, "plasmonic_quality_−ε1/ε2_at_633_nm": 0.77, "colour_CIELAB": {"L*": 92, "a*": -1, "b*": -4, "C*": 4}, "sunlight_absorbed_by_an_opaque_piece_percent": 16, "daylight_through_a_10_nm_film_percent": 9, "width_of_hyperbolic_range_eV": 0.0, "absorption_of_a_small_sphere_in_water_um2_per_um3": {"400 to 700 nm": 4.9, "700 to 1350 nm": 1.7}, "mean_interband_ε2_from_800_to_2500_nm": 39}, "ground_state": {"method": "r²SCAN", "program": "dft", "energy_above_hull_meV_per_atom": 115, "magnetic_order": "none"}, "notes_on_the_results": {"notes": ["The free electrons' plasma energy is 9.70 eV (10.5 at 21° from b, 9.9 at 16° from c and 8.5 at 22° from a). The plasmon is given for light polarised in the direction in which the crystal conducts best. With the transitions between bands, the lowest plasmon lies at 13.53 eV, where that polarisation's ε₁ rises through zero and ε₂, with the free electrons' part, is 0.18.", "Up to 8 eV, the mean ε₂ of the transitions between bands has a local peak of 33 at 2.0 eV. For light polarised in the direction in which the crystal conducts best, the ε₂ of the transitions between bands is already over 1 at 0.3 eV, the lowest energy that is looked at, so no onset is given. A clear window, in which it stays under 1 just above the plasmon, is looked for only where the plasmon lies under 5 eV.", "At 633 nm, depending on the polarisation, the reflectance runs from 72 to 81%, a contrast of 8 points by the unrounded values.", "The absorption of a small sphere of it in water has no strong, clear peak between 0.5 and 5 eV, but rises to 40 μm² per μm³ by 5 eV. The sphere's plasmon needs ε₁ near −3.5 and a small ε₂."]}, "run_times": {"this_property": ["r²SCAN single point with independent-particle optics (8 atoms, 420 k-points, 210-point k-mesh for the optics, 99 bands, k·p interpolation between the k-points): 70 s on 16 vCPUs (AMD EPYC)."]}}